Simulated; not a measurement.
{"material": "amorphous SiO₂/largely crystalline HfO₂ with an oxide layer of 75% La and 25% Tl", "family": "dipole layers between amorphous silica and largely crystalline hafnia", "design": {"dopant": "Tl", "codopant": "La", "share": 75}, "added_cations_1e14_per_cm2": {"La": 5.44, "Tl": 1.81}, "method": "Learned potentials made this structure. NEP89 quenched the two films, and PET-MAD relaxed them, and then, with every mass set to 25 u, melted the middle of the stack at 5000 K, held it at 3200 K for 4.5 ps, cooled it to 1400 K in 9 ps and then to 100 K, and relaxed it. r²SCAN at 500 eV (PAW, Γ point, dipole correction) then relaxed it for up to 12 steps, towards 0.12 eV/Å. Atoms tagged 0 stayed where the potentials put them, and those tagged 2 moved as one body. The undoped stacks' and crystalline oxides' values were calculated beforehand in the DFT code, with the same PAW files. A threshold shift is the vacuum step of a blank, which is the same stack with a layer of HfO₂, less this stack's.", "check_against_measurements": "This method missed its check: for six elements, differences between mean shifts were 0.32 V off, where 0.25 was allowed and predicting no change gives 0.44. That supports a large change's direction, and not its size. The other quantities are unchecked. No measured shift was compared for Tl.", "limits": "There is no silicon channel, gate metal or fixed charge, and the layer was put at the interface by hand. The potentials have no explicit long-range electrostatics. PET-MAD's energies favour large dipoles more than r²SCAN's do, so it probably exaggerates differences between layers. The slab's free faces can set its gap. The melt's height is fixed by an assumed volume for each oxide, which the added thickness mostly repeats.", "note": "This is one small glass. Its step scatters from glass to glass by 0.6 to 1.2 V, depending on the layer, so only the mean of many is a prediction. A state's shares are as the DFT code divides it among the atoms, and another division would give other shares.", "zero_of_the_shifts": "The blank only adds HfO₂ to HfO₂, which should shift nothing, yet its vacuum step lies 0.26 ± 0.05 V from that of the stack with no layer, for an unknown cause. So the zero of these shifts is unsure by about that much, and those from the blank were mostly more negative than the measured ones.", "threshold_shift_of_all_cells_V": {"mean": -0.825, "standard_error": 0.069, "cells": 127, "mean_from_the_stack_with_no_layer": -0.556}, "r2SCAN": {"vacuum_step_hafnia_less_silica_eV": -0.861, "slab_gap_eV": 3.642, "highest_filled_state_shares": {"O": 0.62, "Si": 0.01, "Hf": 0.03, "La": 0.02, "Tl": 0.33}, "lowest_empty_state_shares": {"O": 0.38, "Si": 0.01, "Hf": 0.11, "La": 0.12, "Tl": 0.38}, "threshold_shift_V": -0.757, "largest_force_left_eV_per_angstrom": 0.569, "dopants": {"La": {"effective_coordination_number": 4.58, "oxygen_bond_angstrom": 2.367, "share_of_its_oxygens_on_Si": 0.55, "share_of_its_oxygens_on_Hf": 0.45}, "Tl": {"effective_coordination_number": 3.72, "oxygen_bond_angstrom": 2.604, "share_of_its_oxygens_on_Si": 0.62, "share_of_its_oxygens_on_Hf": 0.38}}, "Si_O_Si_bridges": 43, "oxygens_on_one_Si": 10, "O_O_bonds": 0}, "structure_from_the_learned_potentials": {"cell_angstrom": [10.5, 10.5, 30.0], "elements": "O O O O O O Si Si O Si Si O Si Si O O O Si O O O O O Si O Si O O O O O O Si O O Si Si Si O Si O O O O Si O O O Si O O Si Si Si O Si O O O Si O Si O O O Si O O O Si O O O Hf O Hf O O Hf O O O O O Hf Hf O O O O O O Hf O Hf O O O O Hf O O O O O O Hf Hf Hf Hf O O Hf O O O Hf Hf O O O Hf O O O Hf Hf Hf O Hf O O O Hf Hf O O Hf O O O O O Hf La La La O O O Tl O La O O La O O O La O Tl", "tags": "010010110101110000001111100001100101110110010101000011100010001111111111211221122212122212112112111122211112121122222122212122222121121112112111111111111111111111", "positions_angstrom": [[6.141, 8.973, 7.675], [6.272, 3.968, 13.153], [9.391, 1.949, 9.435], [10.166, 5.298, 6.629], [1.099, 7.882, 10.284], [6.963, 2.756, 8.788], [8.313, 3.194, 9.61], [1.935, 7.96, 11.656], [1.742, 6.793, 5.857], [4.588, 8.811, 10.817], [8.683, 5.002, 7.235], [8.896, 0.052, 11.538], [7.353, 2.767, 12.706], [2.287, 0.334, 16.213], [5.403, 3.307, 6.83], [3.148, 7.397, 8.034], [1.824, 9.548, 8.358], [3.17, 6.574, 6.629], [3.683, 3.306, 8.808], [4.172, 9.455, 9.425], [5.712, 9.599, 11.654], [8.346, 2.634, 13.956], [10.486, 5.549, 12.176], [3.255, 3.521, 10.349], [4.88, 7.28, 10.467], [0.199, 6.823, 6.38], [8.494, 9.266, 6.951], [4.538, 7.1, 5.901], [6.724, 8.22, 5.38], [3.439, 2.156, 11.114], [2.156, 4.202, 13.303], [7.877, 6.436, 7.014], [0.592, 8.653, 8.945], [1.774, 4.208, 10.65], [10.077, 9.801, 9.429], [9.03, 0.39, 9.927], [9.577, 6.493, 13.158], [6.125, 10.382, 13.024], [7.638, 0.006, 9.19], [6.597, 5.562, 12.816], [1.842, 9.656, 15.149], [3.407, 5.007, 6.881], [8.854, 4.558, 8.809], [10.21, 6.538, 14.63], [5.357, 8.448, 6.318], [3.332, 2.547, 20.841], [4.016, 9.436, 6.66], [0.958, 1.213, 16.534], [8.147, 7.855, 6.169], [7.968, 3.675, 6.55], [6.979, 1.038, 6.842], [7.304, 10.127, 7.663], [1.098, 9.967, 13.745], [5.283, 5.745, 10.288], [9.956, 10.078, 13.963], [4.506, 4.257, 7.797], [0.11, 7.644, 7.781], [5.345, 5.358, 8.71], [5.693, 6.548, 13.696], [3.329, 9.028, 8.109], [9.567, 7.525, 5.401], [6.842, 2.643, 7.178], [7.965, 3.176, 11.221], [4.812, 2.653, 18.779], [3.261, 8.86, 11.728], [8.932, 9.521, 12.813], [4.274, 4.676, 10.96], [3.295, 10.028, 17.222], [6.634, 5.684, 11.19], [1.524, 5.004, 12.052], [2.37, 6.443, 12.043], [1.121, 8.568, 12.897], [10.338, 3.547, 24.618], [3.299, 9.261, 19.195], [8.636, 10.469, 19.028], [10.336, 10.238, 23.093], [5.087, 9.119, 22.805], [8.606, 7.905, 18.885], [5.118, 6.648, 20.416], [5.086, 6.397, 22.606], [5.087, 3.868, 22.796], [6.835, 3.548, 24.616], [6.844, 2.528, 20.405], [8.586, 9.123, 22.8], [5.072, 1.387, 20.517], [6.837, 4.986, 23.086], [10.339, 6.354, 24.558], [10.334, 1.104, 24.57], [10.335, 2.557, 20.725], [1.586, 9.118, 22.801], [10.3, 5.219, 20.833], [3.342, 5.25, 20.959], [1.586, 7.645, 24.19], [3.406, 10.489, 20.902], [3.292, 3.975, 19.4], [8.588, 3.872, 22.804], [1.537, 10.494, 19.161], [10.332, 7.727, 20.747], [6.803, 5.245, 20.897], [6.862, 9.221, 19.198], [5.094, 1.146, 22.609], [8.587, 6.4, 22.603], [3.334, 8.794, 24.62], [6.846, 0.007, 20.917], [3.361, 7.745, 20.625], [5.17, 0.067, 18.996], [6.732, 3.959, 18.973], [1.587, 2.398, 24.195], [8.536, 6.544, 20.47], [5.086, 7.647, 24.193], [5.047, 5.191, 18.933], [8.466, 5.155, 18.915], [10.339, 4.984, 23.087], [3.337, 6.351, 24.562], [1.591, 6.395, 22.604], [10.335, 8.795, 24.617], [3.337, 10.232, 23.092], [10.388, 9.216, 19.36], [6.836, 6.354, 24.561], [6.837, 8.796, 24.619], [8.588, 1.152, 22.609], [1.558, 1.437, 20.529], [1.589, 3.865, 22.8], [10.178, 9.282, 17.248], [3.338, 3.545, 24.617], [3.338, 4.984, 23.087], [8.586, 7.65, 24.188], [5.088, 2.4, 24.191], [3.339, 1.103, 24.561], [8.632, 1.411, 20.46], [1.583, 1.145, 22.612], [3.334, 1.482, 15.636], [5.126, 8.051, 18.762], [6.837, 10.238, 23.094], [10.326, 3.952, 19.114], [5.156, 10.302, 14.288], [1.629, 2.8, 18.922], [8.587, 2.4, 24.195], [6.897, 9.823, 17.016], [1.56, 8.0, 18.861], [6.841, 1.105, 24.569], [10.293, 0.029, 20.988], [6.779, 3.276, 17.029], [1.587, 6.64, 20.456], [6.169, 8.112, 15.613], [9.249, 0.7, 16.813], [9.913, 7.041, 16.899], [7.731, 6.686, 16.146], [6.365, 1.446, 12.593], [6.826, 7.775, 20.671], [1.842, 3.713, 16.288], [9.138, 7.938, 12.486], [8.246, 4.365, 15.602], [1.644, 5.279, 18.946], [8.159, 5.672, 13.321], [5.297, 1.169, 16.892], [7.484, 9.622, 13.575], [1.715, 0.748, 13.064], [8.896, 2.499, 18.664], [3.489, 2.08, 13.286], [10.156, 4.412, 16.998], [3.076, 6.438, 14.464]]}, "structure_after_r2SCAN": {"cell_angstrom": [10.5, 10.5, 30.0], "elements": "O O O O O O Si Si O Si Si O Si Si O O O Si O O O O O Si O Si O O O O O O Si O O Si Si Si O Si O O O O Si O O O Si O O Si Si Si O Si O O O Si O Si O O O Si O O O Si O O O Hf O Hf O O Hf O O O O O Hf Hf O O O O O O Hf O Hf O O O O Hf O O O O O O Hf Hf Hf Hf O O Hf O O O Hf Hf O O O Hf O O O Hf Hf Hf O Hf O O O Hf Hf O O Hf O O O O O Hf La La La O O O Tl O La O O La O O O La O Tl", "tags": "010010110101110000001111100001100101110110010101000011100010001111111111211221122212122212112112111122211112121122222122212122222121121112112111111111111111111111", "positions_angstrom": [[6.141, 8.973, 7.675], [6.239, 3.896, 13.107], [9.391, 1.949, 9.435], [10.166, 5.298, 6.629], [1.107, 7.786, 10.198], [6.963, 2.756, 8.788], [8.324, 3.2, 9.595], [1.832, 7.957, 11.619], [1.742, 6.793, 5.857], [4.484, 8.779, 10.83], [8.683, 5.002, 7.235], [8.838, 0.032, 11.514], [7.323, 2.727, 12.58], [1.969, 0.274, 16.064], [5.403, 3.307, 6.83], [3.148, 7.397, 8.034], [1.824, 9.548, 8.358], [3.17, 6.574, 6.629], [3.683, 3.306, 8.808], [4.172, 9.455, 9.425], [5.618, 9.516, 11.68], [8.223, 2.424, 13.88], [10.338, 5.624, 12.048], [3.148, 3.549, 10.311], [4.715, 7.239, 10.484], [0.199, 6.823, 6.38], [8.494, 9.266, 6.951], [4.538, 7.1, 5.901], [6.724, 8.22, 5.38], [3.22, 2.161, 11.046], [1.94, 4.203, 13.221], [7.877, 6.436, 7.014], [0.592, 8.653, 8.945], [1.693, 4.312, 10.55], [10.077, 9.801, 9.429], [9.029, 0.391, 9.922], [9.437, 6.497, 13.105], [6.002, 10.538, 12.896], [7.638, 0.006, 9.19], [6.505, 5.51, 12.824], [1.693, 9.619, 14.923], [3.407, 5.007, 6.881], [8.854, 4.558, 8.809], [10.174, 6.573, 14.527], [5.357, 8.448, 6.318], [3.009, 2.495, 20.609], [4.016, 9.436, 6.66], [0.579, 1.064, 16.325], [8.147, 7.855, 6.169], [7.968, 3.675, 6.55], [6.979, 1.038, 6.842], [7.304, 10.127, 7.663], [0.872, 9.986, 13.585], [5.204, 5.73, 10.295], [9.752, 10.032, 13.946], [4.506, 4.257, 7.797], [0.11, 7.644, 7.781], [5.345, 5.358, 8.71], [5.564, 6.411, 13.749], [3.329, 9.028, 8.109], [9.567, 7.525, 5.401], [6.842, 2.643, 7.178], [8.028, 3.287, 11.196], [4.53, 2.582, 18.597], [3.139, 8.879, 11.719], [8.716, 9.515, 12.782], [4.196, 4.655, 10.955], [2.994, 9.949, 17.029], [6.544, 5.708, 11.208], [1.372, 5.048, 11.97], [2.244, 6.466, 12.098], [0.841, 8.656, 12.656], [10.025, 3.484, 24.376], [2.984, 9.212, 18.963], [8.352, 10.519, 18.706], [10.023, 10.175, 22.851], [4.773, 9.056, 22.564], [8.298, 7.934, 18.697], [4.822, 6.557, 20.142], [4.773, 6.334, 22.365], [4.774, 3.805, 22.555], [6.521, 3.485, 24.374], [6.458, 2.462, 20.338], [8.273, 9.06, 22.558], [4.736, 1.322, 20.291], [6.523, 4.923, 22.845], [10.026, 6.291, 24.316], [10.021, 1.041, 24.328], [10.03, 2.465, 20.475], [1.272, 9.055, 22.559], [10.001, 5.169, 20.635], [3.022, 5.193, 20.706], [1.272, 7.582, 23.948], [3.072, 10.426, 20.67], [2.997, 3.911, 19.162], [8.274, 3.81, 22.562], [1.244, 10.439, 18.913], [10.037, 7.685, 20.483], [6.509, 5.168, 20.633], [6.587, 9.186, 18.978], [4.781, 1.084, 22.367], [8.273, 6.337, 22.362], [3.02, 8.731, 24.378], [6.579, -0.069, 20.675], [3.094, 7.68, 20.338], [4.86, -0.03, 18.787], [6.513, 3.829, 18.84], [1.273, 2.336, 23.953], [8.233, 6.538, 20.241], [4.772, 7.584, 23.951], [4.738, 5.114, 18.684], [8.211, 5.222, 18.676], [10.025, 4.921, 22.845], [3.024, 6.288, 24.32], [1.278, 6.332, 22.362], [10.021, 8.732, 24.375], [3.023, 10.169, 22.85], [10.063, 9.194, 19.096], [6.522, 6.291, 24.319], [6.524, 8.733, 24.377], [8.274, 1.089, 22.367], [1.252, 1.37, 20.29], [1.275, 3.803, 22.558], [9.885, 9.101, 16.964], [3.024, 3.482, 24.375], [3.024, 4.921, 22.845], [8.272, 7.587, 23.947], [4.775, 2.337, 23.949], [3.026, 1.04, 24.32], [8.282, 1.35, 20.252], [1.269, 1.082, 22.37], [2.975, 1.486, 15.579], [4.898, 7.934, 18.408], [6.523, 10.175, 22.852], [9.995, 3.897, 18.966], [4.945, 10.855, 14.062], [1.317, 2.754, 18.694], [8.274, 2.337, 23.954], [6.6, 9.686, 16.786], [1.247, 7.948, 18.619], [6.528, 1.042, 24.327], [9.969, -0.04, 20.738], [6.411, 3.15, 16.815], [1.286, 6.59, 20.216], [5.849, 7.715, 15.857], [8.865, 0.358, 16.248], [9.778, 6.824, 16.815], [7.552, 6.479, 16.086], [6.392, 1.45, 12.159], [6.49, 7.716, 20.432], [1.522, 3.607, 16.148], [8.853, 7.924, 12.494], [7.964, 4.162, 15.514], [1.287, 5.252, 18.693], [8.072, 5.608, 13.322], [5.015, 1.102, 16.664], [7.308, 9.789, 13.571], [1.395, 0.815, 12.946], [8.307, 2.697, 18.669], [3.25, 2.04, 13.206], [9.849, 4.21, 16.843], [2.832, 6.225, 14.514]]}, "run_times": ["melt and quench of 2 cells with the learned potential PET-MAD, 64 runs (162 atoms): 4,202 to 8,250 s each on 4 vCPUs (AMD EPYC).", "r²SCAN relaxation, 127 runs (162 atoms): 141 to 1,299 s each on 16 vCPUs (AMD EPYC, Intel Xeon).", "HSE06 single point, 4 runs (162 atoms): 503 to 770 s each on 16 vCPUs (AMD EPYC, Intel Xeon)."]}